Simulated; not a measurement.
{"pair": "Xe–Re", "atomic_numbers": [54, 75], "series": ["Short-range repulsion between Xe and another atom", "Short-range repulsion between Re and another atom"], "about": "The energy of two neutral atoms as they're pushed together, over that of the separate atoms in the same method. It sets how an ion scatters and slows in plasma etching, sputtering and implantation. Each value is that of the lowest electronic state found with the nuclei at rest. A real collision can be too fast to stay in that state, and can eject electrons, and in a solid the neighbours change the last few eV.", "method": "All-electron calculations in PySCF, spin-unrestricted, with scalar relativity (spin-free X2C), Gaussian nuclei, density fitting and no spin–orbit coupling. The basis is Dyall's uncontracted all-electron triple-zeta one, to which we added even-tempered diffuse functions, and d and f functions in its gaps. It has no counterpoise correction. Of the functionals, r²SCAN is the main one, and only ωB97M-V has a term for dispersion.", "search": "At each distance r²SCAN searched the spins and the numbers of filled σ, π, δ and φ orbitals, in the like double-zeta basis, with real orbitals and the symmetry C2v. It moved one electron at a time, tried the neighbouring distances' configurations and orbitals, and tried opposite spins on the two atoms. The other methods ranked up to twelve of its configurations within 2 eV of its lowest, in that basis. Its own lowest few and each of theirs were then run in the triple-zeta basis, where each method gives its lowest. They all start from r²SCAN's orbitals, so they can miss a state that it puts higher or lacks, as where Hartree–Fock would part the two spins further, or slide into another of the same symmetry. No solution's stability was tested, so one may be a saddle point, and too high. For each free atom, up to eight within 2 eV were run in every method. A d-block atom was also run from every high-spin filling of its s and d orbitals, and of their hybrids. Under about 100 eV, Hartree–Fock then made a like search of its own for the pair, and gives the lower of its two results. MP2 and CCSD(T) weren't run on that search's states.", "correlated_methods": "CCSD(T) is unrestricted MP2 in the triple-zeta basis, plus the difference between CCSD(T) and MP2 in the double-zeta one, without its highest empty orbitals. For the pair it's the lowest over the configurations that are lowest in r²SCAN, ωB97M-V or MP2. A run with an amplitude over 0.6 has broken down, and isn't counted, for the pair or for an atom. CCSD(T) also needs the same Hartree–Fock determinant in both bases. So under 100 eV it isn't given where a jump in the difference between their MP2 correlation energies suggests otherwise, as at about 0.2% of points. MP2 and CCSD(T) correlate the outer 15 of the 129 electrons, and are given only at distances where a gap still lies between those and the rest. In MP2 tests of four heavy pairs that freeze shallow shells, that raised the repulsion by up to 4% at 20 to 110 eV, and by up to 16% at a few eV.", "formulas": "ZBL, Kr–C and Molière aren't calculations of this pair. They're the general screened Coulomb formulas that simulators of sputtering and implantation use, with the last two on Firsov's screening length, as in SDTrimSP's manual (Mutzke et al., report IPP 2019-02).", "numerical_checks": "A sample of 89 pairs was searched again, about twice as widely. Atoms with open d shells are the hardest to search, and there is one such atom in 39 of those pairs, and two in 14. Of the sample's 1845 distances, the second search was over 0.05 eV lower at 5 (at worst by 0.08 eV, for Mg–La at 2.2 Å, or 4% of its energy of 2.11 eV), and the first at 4 (at worst by 0.12 eV, for Br–Zr at 2 Å, or 7.1% of its energy of -1.67 eV). At 24 test geometries of 12 pairs, a much finer grid, exact integrals on the same density, and dropping fewer nearly dependent functions each moved r²SCAN's repulsion by at most 0.004 eV, and at most 0.7%.", "lab_check": "This sort of pair hasn't been checked against measurements, which we have only for pairs of noble gases. Pairs of noble gases missed our check against 26 curves of 14 pairs, which were fitted to the scattering of fast beams between 1954 and 1974, and mostly come from one review (Leonas, Sov. Phys. Usp. 15, 266 (1973)). At the middles of those curves, from 0.4 to 78 eV, r²SCAN's closest approach is off by a mean 5.4% (the mark was 5%, the signed mean is +3.7% and the worst 13%), CCSD(T)'s by 5.4% and the ZBL formula's by 9.7%. In its changes between pairs, of a mean 0.61 Å, r²SCAN is off by 21% (the mark was a third), with the right sign in 219 of the 222 over 0.1 Å.", "doubts": ["All the methods lack spin–orbit coupling, which is strong in Re. In rough tests of six pairs with W, Pt, Pb or Bi (smeared r²SCAN without spin, in the double-zeta basis), it raised the repulsion by 8 to 48% at 2 to 5 eV, and moved it by up to 5% near 35 eV, and by at most 0.6% over 200 eV. So the last few eV are probably too low, and the free atom's spin needn't be the real one's."], "free_atoms_in_r²SCAN": {"Xe": {"spin": 0, "highest_filled_level_eV": -8.59}, "Re": {"spin": 5, "highest_filled_level_eV": -4.91}}, "energies_eV": [{"distance_Å": 0.4, "r²SCAN": 8620.9, "LDA": 8599.2, "PBE0": 8615.6, "ωB97M-V": 8620.7, "Hartree–Fock": 8630.5, "ZBL": 9632.8, "Kr–C": 8351.6, "Molière": 10148.2}, {"distance_Å": 0.45, "r²SCAN": 5977.2, "LDA": 5959.6, "PBE0": 5973.9, "ωB97M-V": 5978.2, "Hartree–Fock": 5988.0, "ZBL": 6779.1, "Kr–C": 5800.5, "Molière": 7321.0}, {"distance_Å": 0.5, "r²SCAN": 4291.4, "LDA": 4276.5, "PBE0": 4289.3, "ωB97M-V": 4293.1, "Hartree–Fock": 4303.0, "MP2": 4298.3, "CCSD(T)": 4299.1, "ZBL": 4880.7, "Kr–C": 4120.6, "Molière": 5360.6}, {"distance_Å": 0.6, "r²SCAN": 2374.4, "LDA": 2362.6, "PBE0": 2373.8, "ωB97M-V": 2376.8, "Hartree–Fock": 2389.4, "MP2": 2384.0, "CCSD(T)": 2384.8, "ZBL": 2667.0, "Kr–C": 2193.2, "Molière": 2967.0}, {"distance_Å": 0.7, "r²SCAN": 1370.1, "LDA": 1360.5, "PBE0": 1370.1, "ωB97M-V": 1372.6, "Hartree–Fock": 1384.6, "MP2": 1379.2, "CCSD(T)": 1380.2, "ZBL": 1536.5, "Kr–C": 1230.9, "Molière": 1692.0}, {"distance_Å": 0.8, "r²SCAN": 816.0, "LDA": 808.2, "PBE0": 816.4, "ωB97M-V": 818.1, "Hartree–Fock": 829.7, "MP2": 823.2, "CCSD(T)": 824.6, "ZBL": 921.1, "Kr–C": 717.2, "Molière": 985.5}, {"distance_Å": 0.9, "r²SCAN": 508.2, "LDA": 501.8, "PBE0": 508.7, "ωB97M-V": 510.0, "Hartree–Fock": 520.0, "MP2": 514.1, "CCSD(T)": 515.3, "ZBL": 569.9, "Kr–C": 429.2, "Molière": 583.2}, {"distance_Å": 1.0, "r²SCAN": 326.1, "LDA": 320.6, "PBE0": 326.5, "ωB97M-V": 327.6, "Hartree–Fock": 336.5, "MP2": 330.9, "CCSD(T)": 332.0, "ZBL": 362.3, "Kr–C": 261.9, "Molière": 349.5}, {"distance_Å": 1.1, "r²SCAN": 212.9, "LDA": 208.2, "PBE0": 213.2, "ωB97M-V": 214.2, "Hartree–Fock": 222.0, "MP2": 216.5, "CCSD(T)": 217.6, "ZBL": 235.8, "Kr–C": 162.2, "Molière": 211.5}, {"distance_Å": 1.2, "r²SCAN": 141.5, "LDA": 137.5, "PBE0": 141.8, "ωB97M-V": 142.8, "Hartree–Fock": 149.6, "MP2": 144.2, "CCSD(T)": 145.2, "ZBL": 156.8, "Kr–C": 101.5, "Molière": 129.1}, {"distance_Å": 1.3, "r²SCAN": 95.06, "LDA": 91.66, "PBE0": 95.33, "ωB97M-V": 96.39, "Hartree–Fock": 102.2, "MP2": 97.04, "CCSD(T)": 98.0, "ZBL": 106.3, "Kr–C": 64.1, "Molière": 79.35}, {"distance_Å": 1.4, "r²SCAN": 64.06, "LDA": 60.9, "PBE0": 64.27, "ωB97M-V": 65.17, "Hartree–Fock": 70.17, "MP2": 65.34, "CCSD(T)": 66.31, "ZBL": 73.32, "Kr–C": 40.76, "Molière": 49.06}, {"distance_Å": 1.5, "r²SCAN": 42.96, "LDA": 40.58, "PBE0": 43.21, "ωB97M-V": 44.05, "Hartree–Fock": 48.44, "MP2": 44.2, "CCSD(T)": 44.95, "ZBL": 51.38, "Kr–C": 26.07, "Molière": 30.49}, {"distance_Å": 1.6, "r²SCAN": 28.98, "LDA": 26.91, "PBE0": 29.23, "ωB97M-V": 29.99, "Hartree–Fock": 33.95, "MP2": 29.96, "CCSD(T)": 30.64, "ZBL": 36.51, "Kr–C": 16.75, "Molière": 19.03}, {"distance_Å": 1.8, "r²SCAN": 13.44, "LDA": 11.87, "PBE0": 13.7, "ωB97M-V": 14.21, "Hartree–Fock": 17.18, "MP2": 14.15, "CCSD(T)": 14.67, "ZBL": 19.11, "Kr–C": 7.004, "Molière": 7.499}, {"distance_Å": 2.0, "r²SCAN": 6.59, "LDA": 5.092, "PBE0": 6.6, "ωB97M-V": 6.961, "Hartree–Fock": 8.937, "MP2": 7.053, "CCSD(T)": 7.332, "ZBL": 10.39, "Kr–C": 2.965, "Molière": 2.992}, {"distance_Å": 2.2, "r²SCAN": 3.251, "LDA": 2.36, "PBE0": 3.347, "ωB97M-V": 3.658, "Hartree–Fock": 4.985, "MP2": 3.607, "CCSD(T)": 3.803, "ZBL": 5.816, "Kr–C": 1.268, "Molière": 1.206}, {"distance_Å": 2.4, "r²SCAN": 1.654, "LDA": 1.04, "PBE0": 1.764, "ωB97M-V": 2.0, "Hartree–Fock": 3.02, "MP2": 1.981, "CCSD(T)": 2.089, "ZBL": 3.324, "Kr–C": 0.547, "Molière": 0.49}, {"distance_Å": 2.6, "r²SCAN": 0.899, "LDA": 0.442, "PBE0": 1.013, "ωB97M-V": 1.179, "Hartree–Fock": 1.949, "MP2": 1.185, "CCSD(T)": 1.238, "ZBL": 1.929, "Kr–C": 0.238, "Molière": 0.201}, {"distance_Å": 2.8, "r²SCAN": 0.515, "LDA": 0.168, "PBE0": 0.614, "ωB97M-V": 0.715, "Hartree–Fock": 1.297, "MP2": 0.724, "CCSD(T)": 0.761, "ZBL": 1.133, "Kr–C": 0.104, "Molière": 0.083}, {"distance_Å": 3.0, "r²SCAN": 0.301, "LDA": 0.029, "PBE0": 0.375, "ωB97M-V": 0.424, "Hartree–Fock": 0.87, "MP2": 0.431, "CCSD(T)": 0.463, "ZBL": 0.671, "Kr–C": 0.046, "Molière": 0.034}, {"distance_Å": 3.25, "r²SCAN": 0.154, "LDA": -0.057, "PBE0": 0.194, "ωB97M-V": 0.2, "Hartree–Fock": 0.527, "MP2": 0.206, "CCSD(T)": 0.234, "ZBL": 0.352, "Kr–C": 0.016, "Molière": 0.011}, {"distance_Å": 3.5, "r²SCAN": 0.075, "LDA": -0.09, "PBE0": 0.092, "ωB97M-V": 0.074, "Hartree–Fock": 0.316, "MP2": 0.08, "CCSD(T)": 0.102, "ZBL": 0.186, "Kr–C": 0.006, "Molière": 0.004}, {"distance_Å": 3.75, "r²SCAN": 0.032, "LDA": -0.093, "PBE0": 0.037, "ωB97M-V": 0.011, "Hartree–Fock": 0.188, "MP2": 0.012, "CCSD(T)": 0.031, "ZBL": 0.099, "Kr–C": 0.002, "Molière": 0.001}], "closest_approach": {"about": "The turning point of a head-on collision with that energy in the centre-of-mass frame, by interpolating each method's energies.", "values": [{"energy_eV": 1, "distance_Å": {"r²SCAN": 2.564, "LDA": 2.409, "PBE0": 2.605, "ωB97M-V": 2.665, "Hartree–Fock": 2.93, "MP2": 2.669, "CCSD(T)": 2.687, "ZBL": 2.847, "Kr–C": 2.256, "Molière": 2.241}, "formulas'_errors_in_%_of_r²SCAN's_distance": {"ZBL": 11.1, "Kr–C": -12.0, "Molière": -12.6}, "of_the_methods_but_Hartree–Fock": {"spread_in_%_of_r²SCAN's_distance": 10.8, "against_ZBL": "all stop the atoms closer together"}}, {"energy_eV": 3, "distance_Å": {"r²SCAN": 2.223, "LDA": 2.138, "PBE0": 2.233, "ωB97M-V": 2.264, "Hartree–Fock": 2.403, "MP2": 2.259, "CCSD(T)": 2.277, "ZBL": 2.437, "Kr–C": 1.997, "Molière": 1.999}, "formulas'_errors_in_%_of_r²SCAN's_distance": {"ZBL": 9.6, "Kr–C": -10.2, "Molière": -10.1}, "of_the_methods_but_Hartree–Fock": {"spread_in_%_of_r²SCAN's_distance": 6.2, "against_ZBL": "all stop the atoms closer together"}}, {"energy_eV": 10, "distance_Å": {"r²SCAN": 1.882, "LDA": 1.841, "PBE0": 1.885, "ωB97M-V": 1.897, "Hartree–Fock": 1.964, "MP2": 1.898, "CCSD(T)": 1.909, "ZBL": 2.013, "Kr–C": 1.718, "Molière": 1.738}, "formulas'_errors_in_%_of_r²SCAN's_distance": {"ZBL": 7.0, "Kr–C": -8.7, "Molière": -7.7}, "of_the_methods_but_Hartree–Fock": {"spread_in_%_of_r²SCAN's_distance": 3.6, "against_ZBL": "all stop the atoms closer together"}}, {"energy_eV": 30, "distance_Å": {"r²SCAN": 1.591, "LDA": 1.574, "PBE0": 1.593, "ωB97M-V": 1.6, "Hartree–Fock": 1.635, "MP2": 1.6, "CCSD(T)": 1.606, "ZBL": 1.659, "Kr–C": 1.468, "Molière": 1.503}, "formulas'_errors_in_%_of_r²SCAN's_distance": {"ZBL": 4.3, "Kr–C": -7.7, "Molière": -5.5}, "of_the_methods_but_Hartree–Fock": {"spread_in_%_of_r²SCAN's_distance": 2.0, "against_ZBL": "all stop the atoms closer together"}}, {"energy_eV": 100, "distance_Å": {"r²SCAN": 1.287, "LDA": 1.279, "PBE0": 1.288, "ωB97M-V": 1.291, "Hartree–Fock": 1.306, "MP2": 1.292, "CCSD(T)": 1.295, "ZBL": 1.316, "Kr–C": 1.203, "Molière": 1.252}, "formulas'_errors_in_%_of_r²SCAN's_distance": {"ZBL": 2.2, "Kr–C": -6.5, "Molière": -2.7}, "of_the_methods_but_Hartree–Fock": {"spread_in_%_of_r²SCAN's_distance": 1.3, "against_ZBL": "all stop the atoms closer together"}}, {"energy_eV": 300, "distance_Å": {"r²SCAN": 1.019, "LDA": 1.015, "PBE0": 1.02, "ωB97M-V": 1.02, "Hartree–Fock": 1.027, "MP2": 1.023, "CCSD(T)": 1.024, "ZBL": 1.043, "Kr–C": 0.972, "Molière": 1.03}, "formulas'_errors_in_%_of_r²SCAN's_distance": {"ZBL": 2.4, "Kr–C": -4.6, "Molière": 1.1}, "of_the_methods_but_Hartree–Fock": {"spread_in_%_of_r²SCAN's_distance": 0.8, "against_ZBL": "all stop the atoms closer together"}}, {"energy_eV": 1000, "distance_Å": {"r²SCAN": 0.76, "LDA": 0.758, "PBE0": 0.76, "ωB97M-V": 0.76, "Hartree–Fock": 0.763, "MP2": 0.761, "CCSD(T)": 0.762, "ZBL": 0.783, "Kr–C": 0.738, "Molière": 0.797}, "formulas'_errors_in_%_of_r²SCAN's_distance": {"ZBL": 3.1, "Kr–C": -2.9, "Molière": 4.9}, "of_the_methods_but_Hartree–Fock": {"spread_in_%_of_r²SCAN's_distance": 0.4, "against_ZBL": "all stop the atoms closer together"}}, {"energy_eV": 3000, "distance_Å": {"r²SCAN": 0.559, "LDA": 0.558, "PBE0": 0.559, "ωB97M-V": 0.559, "Hartree–Fock": 0.56, "MP2": 0.56, "CCSD(T)": 0.56, "ZBL": 0.58, "Kr–C": 0.549, "Molière": 0.598}, "formulas'_errors_in_%_of_r²SCAN's_distance": {"ZBL": 3.7, "Kr–C": -1.8, "Molière": 7.0}, "of_the_methods_but_Hartree–Fock": {"spread_in_%_of_r²SCAN's_distance": 0.3, "against_ZBL": "all stop the atoms closer together"}}]}, "momentum_transfer_cross_section": {"about": "The classical scattering integral of 1 − cos θ over the impact area, at that energy in the centre-of-mass frame, by our own quadrature. A calculated curve counts only where it's positive, so the pair's attraction is left out. The nuclear stopping is the energy that the moving atom loses to one at rest, integrated over the impact area, and so is that area times half its loss in a head-on collision. It's for the elements' mean masses, and leaves out electronic stopping.", "values": [{"energy_eV": 100, "area_Å²": {"r²SCAN": 5.92, "LDA": 5.83, "PBE0": 5.92, "ωB97M-V": 5.95, "Hartree–Fock": 6.11, "MP2": 5.96, "CCSD(T)": 5.99, "ZBL": 6.23, "Kr–C": 5.12, "Molière": 5.48}, "formulas'_errors_in_%_of_r²SCAN's_area": {"ZBL": 5.4, "Kr–C": -13.5, "Molière": -7.4}, "nuclear_stopping": {"Xe on Re": {"energy_in_the_laboratory_eV": 171, "eV_Å²": {"r²SCAN": 489.0, "ZBL": 516.0}}, "Re on Xe": {"energy_in_the_laboratory_eV": 242, "eV_Å²": {"r²SCAN": 694.0, "ZBL": 731.0}}}}, {"energy_eV": 300, "area_Å²": {"r²SCAN": 3.82, "LDA": 3.79, "PBE0": 3.83, "ωB97M-V": 3.83, "Hartree–Fock": 3.89, "MP2": 3.85, "CCSD(T)": 3.86, "ZBL": 3.98, "Kr–C": 3.42, "Molière": 3.79}, "formulas'_errors_in_%_of_r²SCAN's_area": {"ZBL": 4.1, "Kr–C": -10.5, "Molière": -0.9}, "nuclear_stopping": {"Xe on Re": {"energy_in_the_laboratory_eV": 512, "eV_Å²": {"r²SCAN": 949.0, "ZBL": 988.0}}, "Re on Xe": {"energy_in_the_laboratory_eV": 725, "eV_Å²": {"r²SCAN": 1350.0, "ZBL": 1400.0}}}}, {"energy_eV": 1000, "area_Å²": {"r²SCAN": 2.18, "LDA": 2.17, "PBE0": 2.18, "ωB97M-V": 2.19, "Hartree–Fock": 2.2, "MP2": 2.19, "CCSD(T)": 2.2, "ZBL": 2.31, "Kr–C": 2.04, "Molière": 2.35}, "formulas'_errors_in_%_of_r²SCAN's_area": {"ZBL": 5.6, "Kr–C": -6.7, "Molière": 7.6}, "nuclear_stopping": {"Xe on Re": {"energy_in_the_laboratory_eV": 1705, "eV_Å²": {"r²SCAN": 1810.0, "ZBL": 1910.0}}, "Re on Xe": {"energy_in_the_laboratory_eV": 2418, "eV_Å²": {"r²SCAN": 2560.0, "ZBL": 2700.0}}}}, {"energy_eV": 3000, "area_Å²": {"r²SCAN": 1.23, "LDA": 1.22, "PBE0": 1.23, "ωB97M-V": 1.23, "Hartree–Fock": 1.23, "MP2": 1.23, "CCSD(T)": 1.23, "ZBL": 1.31, "Kr–C": 1.17, "Molière": 1.38}, "formulas'_errors_in_%_of_r²SCAN's_area": {"ZBL": 6.6, "Kr–C": -4.6, "Molière": 12.9}, "nuclear_stopping": {"Xe on Re": {"energy_in_the_laboratory_eV": 5115, "eV_Å²": {"r²SCAN": 3040.0, "ZBL": 3240.0}}, "Re on Xe": {"energy_in_the_laboratory_eV": 7255, "eV_Å²": {"r²SCAN": 4310.0, "ZBL": 4600.0}}}}]}, "electronic_states": {"about": "In r²SCAN. The screening is the energy as a share of the bare nuclei's repulsion. The spin is the excess of electrons with one spin over those with the other, or 2S. Where S² is well over S(S + 1), the determinant mixes several spin states, and its spin needn't be the true ground state's. Other methods' spins are given where their lowest configuration's differs. A dipole is positive if the second atom's end is. The next configuration's energy is over the lowest's, and is given only where one that was run lies within 1 eV. It has to differ in its numbers of σ, π, δ or φ electrons, or of doubly filled orbitals.", "values": [{"distance_Å": 0.4, "screening": 0.0591, "electrons": "45 σ, 52 π, 24 δ, 8 φ", "spin": 1, "S²": 0.76, "highest_filled_level_eV": -2.75, "dipole_D": 0.26, "next_configuration_eV": 0.22, "starts_tried": 6}, {"distance_Å": 0.45, "screening": 0.0461, "electrons": "45 σ, 52 π, 24 δ, 8 φ", "spin": 1, "S²": 0.75, "highest_filled_level_eV": -5.37, "dipole_D": 3.18, "starts_tried": 14}, {"distance_Å": 0.5, "screening": 0.0368, "electrons": "45 σ, 52 π, 24 δ, 8 φ", "spin": 1, "S²": 0.75, "highest_filled_level_eV": -3.78, "dipole_D": 3.56, "next_configuration_eV": 0.12, "starts_tried": 11}, {"distance_Å": 0.6, "screening": 0.0244, "electrons": "46 σ, 52 π, 24 δ, 7 φ", "spin": 1, "S²": 0.76, "highest_filled_level_eV": -1.35, "dipole_D": -1.11, "spin_in_other_methods": {"Hartree–Fock": 3}, "starts_tried": 21}, {"distance_Å": 0.7, "screening": 0.0164, "electrons": "46 σ, 54 π, 25 δ, 4 φ", "spin": 3, "S²": 3.76, "highest_filled_level_eV": -3.31, "dipole_D": -4.21, "spin_in_other_methods": {"LDA": 1}, "next_configuration_eV": 0.06, "starts_tried": 22}, {"distance_Å": 0.8, "screening": 0.0112, "electrons": "46 σ, 55 π, 24 δ, 4 φ", "spin": 1, "S²": 0.76, "highest_filled_level_eV": -3.69, "dipole_D": -5.28, "starts_tried": 15}, {"distance_Å": 0.9, "screening": 0.00784, "electrons": "46 σ, 55 π, 24 δ, 4 φ", "spin": 1, "S²": 0.76, "highest_filled_level_eV": -4.23, "dipole_D": -4.9, "starts_tried": 9}, {"distance_Å": 1.0, "screening": 0.00559, "electrons": "46 σ, 55 π, 24 δ, 4 φ", "spin": 1, "S²": 0.76, "highest_filled_level_eV": -4.36, "dipole_D": -3.74, "starts_tried": 8}, {"distance_Å": 1.1, "screening": 0.00402, "electrons": "46 σ, 55 π, 24 δ, 4 φ", "spin": 1, "S²": 0.76, "highest_filled_level_eV": -4.33, "dipole_D": -2.45, "starts_tried": 11}, {"distance_Å": 1.2, "screening": 0.00291, "electrons": "47 σ, 54 π, 24 δ, 4 φ", "spin": 3, "S²": 3.76, "highest_filled_level_eV": -4.36, "dipole_D": -1.93, "spin_in_other_methods": {"ωB97M-V": 1, "Hartree–Fock": 1, "MP2": 1, "CCSD(T)": 1}, "next_configuration_eV": 0.18, "starts_tried": 20}, {"distance_Å": 1.3, "screening": 0.00212, "electrons": "47 σ, 54 π, 24 δ, 4 φ", "spin": 3, "S²": 3.76, "highest_filled_level_eV": -4.87, "dipole_D": -1.16, "spin_in_other_methods": {"LDA": 1}, "next_configuration_eV": 0.25, "starts_tried": 18}, {"distance_Å": 1.4, "screening": 0.00154, "electrons": "48 σ, 54 π, 23 δ, 4 φ", "spin": 3, "S²": 3.76, "highest_filled_level_eV": -4.82, "dipole_D": -0.26, "spin_in_other_methods": {"LDA": 1, "PBE0": 1, "ωB97M-V": 1, "MP2": 1, "CCSD(T)": 1}, "next_configuration_eV": 0.01, "starts_tried": 19}, {"distance_Å": 1.5, "screening": 0.00111, "electrons": "48 σ, 54 π, 23 δ, 4 φ", "spin": 3, "S²": 3.77, "highest_filled_level_eV": -4.68, "dipole_D": -0.13, "next_configuration_eV": 0.65, "starts_tried": 17}, {"distance_Å": 1.6, "screening": 0.000795, "electrons": "48 σ, 54 π, 23 δ, 4 φ", "spin": 3, "S²": 3.77, "highest_filled_level_eV": -4.16, "dipole_D": -0.15, "next_configuration_eV": 0.87, "starts_tried": 21}, {"distance_Å": 1.8, "screening": 0.000415, "electrons": "48 σ, 54 π, 23 δ, 4 φ", "spin": 3, "S²": 3.78, "highest_filled_level_eV": -3.51, "dipole_D": -0.5, "spin_in_other_methods": {"Hartree–Fock": 5}, "next_configuration_eV": 0.3, "starts_tried": 26}, {"distance_Å": 2.0, "screening": 0.000226, "electrons": "48 σ, 55 π, 22 δ, 4 φ", "spin": 3, "S²": 3.77, "highest_filled_level_eV": -3.52, "dipole_D": -0.61, "spin_in_other_methods": {"Hartree–Fock": 5}, "next_configuration_eV": 0.03, "starts_tried": 23}, {"distance_Å": 2.2, "screening": 0.000123, "electrons": "49 σ, 54 π, 22 δ, 4 φ", "spin": 5, "S²": 8.78, "highest_filled_level_eV": -3.91, "dipole_D": -3.7, "spin_in_other_methods": {"LDA": 3}, "next_configuration_eV": 0.34, "starts_tried": 23}, {"distance_Å": 2.4, "screening": 6.81e-05, "electrons": "49 σ, 54 π, 22 δ, 4 φ", "spin": 5, "S²": 8.78, "highest_filled_level_eV": -4.22, "dipole_D": -3.49, "next_configuration_eV": 0.57, "starts_tried": 16}, {"distance_Å": 2.6, "screening": 4.01e-05, "electrons": "49 σ, 54 π, 22 δ, 4 φ", "spin": 5, "S²": 8.78, "highest_filled_level_eV": -4.12, "dipole_D": -3.17, "next_configuration_eV": 0.61, "starts_tried": 16}, {"distance_Å": 2.8, "screening": 2.47e-05, "electrons": "49 σ, 54 π, 22 δ, 4 φ", "spin": 5, "S²": 8.79, "highest_filled_level_eV": -4.16, "dipole_D": -2.75, "next_configuration_eV": 0.72, "starts_tried": 16}, {"distance_Å": 3.0, "screening": 1.55e-05, "electrons": "49 σ, 54 π, 22 δ, 4 φ", "spin": 5, "S²": 8.79, "highest_filled_level_eV": -4.28, "dipole_D": -2.27, "next_configuration_eV": 0.83, "starts_tried": 16}, {"distance_Å": 3.25, "screening": 8.56e-06, "electrons": "49 σ, 54 π, 22 δ, 4 φ", "spin": 5, "S²": 8.79, "highest_filled_level_eV": -4.44, "dipole_D": -1.68, "next_configuration_eV": 0.95, "starts_tried": 16}, {"distance_Å": 3.5, "screening": 4.48e-06, "electrons": "49 σ, 54 π, 22 δ, 4 φ", "spin": 5, "S²": 8.79, "highest_filled_level_eV": -4.59, "dipole_D": -1.18, "starts_tried": 17}, {"distance_Å": 3.75, "screening": 2.05e-06, "electrons": "49 σ, 54 π, 22 δ, 4 φ", "spin": 5, "S²": 8.79, "highest_filled_level_eV": -4.71, "dipole_D": -0.77, "starts_tried": 17}]}, "convergence_with_the_basis": [{"distance_Å": 0.6, "r²SCAN_eV": {"double_zeta": 2412.9, "triple_zeta": 2374.4, "quadruple_zeta": 2362.9}, "triple_over_quadruple_in_%": 0.5}, {"distance_Å": 1.0, "r²SCAN_eV": {"double_zeta": 332.6, "triple_zeta": 326.1, "quadruple_zeta": 323.7}, "triple_over_quadruple_in_%": 0.8}, {"distance_Å": 1.6, "r²SCAN_eV": {"double_zeta": 29.67, "triple_zeta": 28.98, "quadruple_zeta": 28.69}, "triple_over_quadruple_in_%": 1.0}, {"distance_Å": 2.2, "r²SCAN_eV": {"double_zeta": 3.306, "triple_zeta": 3.251, "quadruple_zeta": 3.209}, "triple_over_quadruple_in_%": 1.3}], "against_VASP": {"about": "How close VASP's PAW files can come. These are other runs than those above: r²SCAN without spin and with Fermi smearing of 0.3 eV, for the pair and its atoms, so that both codes treat spin and occupations alike. The values are free energies. VASP had its PBE-made files, a cubic box of 11 Å and the stated cutoff. Its error is against PySCF with all electrons, and includes those of its frozen cores, its overlapping spheres, its cutoff and its box, and that of PySCF's basis. The box's reached 3.5% in tests with Cs, at 3 eV. VASP's error is given as a percentage only where the all-electron repulsion is over 3 eV. A null is a run that didn't converge or finish, as VASP's may not where its spheres overlap far.", "values": [{"distance_Å": 1.1, "all_electrons_eV": 209.5, "VASP_eV": {"Xe and Re at 400 eV": 158.1, "Xe and Re_pv at 400 eV": 225.2, "Xe_sv_GW and Re_sv_GW at 900 eV": 227.5}, "error_in_%": {"Xe and Re at 400 eV": -24.6, "Xe and Re_pv at 400 eV": 7.5, "Xe_sv_GW and Re_sv_GW at 900 eV": 8.6}}, {"distance_Å": 1.2, "all_electrons_eV": 138.3, "VASP_eV": {"Xe and Re at 400 eV": 115.8, "Xe and Re_pv at 400 eV": 155.6, "Xe_sv_GW and Re_sv_GW at 900 eV": 146.9}, "error_in_%": {"Xe and Re at 400 eV": -16.3, "Xe and Re_pv at 400 eV": 12.5, "Xe_sv_GW and Re_sv_GW at 900 eV": 6.3}}, {"distance_Å": 1.3, "all_electrons_eV": 91.9, "VASP_eV": {"Xe and Re at 400 eV": 83.87, "Xe and Re_pv at 400 eV": 106.5, "Xe_sv_GW and Re_sv_GW at 900 eV": 95.77}, "error_in_%": {"Xe and Re at 400 eV": -8.7, "Xe and Re_pv at 400 eV": 15.9, "Xe_sv_GW and Re_sv_GW at 900 eV": 4.2}}, {"distance_Å": 1.4, "all_electrons_eV": 60.68, "VASP_eV": {"Xe and Re at 400 eV": 60.1, "Xe and Re_pv at 400 eV": 72.42, "Xe_sv_GW and Re_sv_GW at 900 eV": 62.63}, "error_in_%": {"Xe and Re at 400 eV": -1.0, "Xe and Re_pv at 400 eV": 19.3, "Xe_sv_GW and Re_sv_GW at 900 eV": 3.2}}, {"distance_Å": 1.5, "all_electrons_eV": 40.04, "VASP_eV": {"Xe and Re at 400 eV": 42.43, "Xe and Re_pv at 400 eV": 48.77, "Xe_sv_GW and Re_sv_GW at 900 eV": 40.98}, "error_in_%": {"Xe and Re at 400 eV": 6.0, "Xe and Re_pv at 400 eV": 21.8, "Xe_sv_GW and Re_sv_GW at 900 eV": 2.3}}, {"distance_Å": 1.6, "all_electrons_eV": 26.27, "VASP_eV": {"Xe and Re at 400 eV": 29.3, "Xe and Re_pv at 400 eV": 32.36, "Xe_sv_GW and Re_sv_GW at 900 eV": 26.68}, "error_in_%": {"Xe and Re at 400 eV": 11.5, "Xe and Re_pv at 400 eV": 23.2, "Xe_sv_GW and Re_sv_GW at 900 eV": 1.5}}, {"distance_Å": 1.8, "all_electrons_eV": 10.86, "VASP_eV": {"Xe and Re at 400 eV": 12.88, "Xe and Re_pv at 400 eV": 13.44, "Xe_sv_GW and Re_sv_GW at 900 eV": 10.89}, "error_in_%": {"Xe and Re at 400 eV": 18.6, "Xe and Re_pv at 400 eV": 23.7, "Xe_sv_GW and Re_sv_GW at 900 eV": 0.3}}, {"distance_Å": 2.0, "all_electrons_eV": 4.029, "VASP_eV": {"Xe and Re at 400 eV": 5.005, "Xe and Re_pv at 400 eV": 5.084, "Xe_sv_GW and Re_sv_GW at 900 eV": 4.006}, "error_in_%": {"Xe and Re at 400 eV": 24.2, "Xe and Re_pv at 400 eV": 26.2, "Xe_sv_GW and Re_sv_GW at 900 eV": -0.6}}, {"distance_Å": 2.2, "all_electrons_eV": 1.185, "VASP_eV": {"Xe and Re at 400 eV": 1.641, "Xe and Re_pv at 400 eV": 1.65, "Xe_sv_GW and Re_sv_GW at 900 eV": 1.166}}, {"distance_Å": 2.4, "all_electrons_eV": 0.154, "VASP_eV": {"Xe and Re at 400 eV": 0.364, "Xe and Re_pv at 400 eV": 0.376, "Xe_sv_GW and Re_sv_GW at 900 eV": 0.144}}]}, "run_times": ["a free atom's levels in PySCF, in r²SCAN and then Hartree–Fock, to choose its frozen core, 2 runs (1 atoms): 4 to 19 s each on 16 vCPUs (AMD EPYC).", "all-electron runs of a free atom in PySCF: a search of its configurations in r²SCAN, and then LDA, PBE0, ωB97M-V, Hartree–Fock, MP2 and CCSD(T), 2 runs (1 atoms): 23 to 161 s each on 16 vCPUs (AMD EPYC).", "all-electron runs of the pair at each distance in PySCF: a search of its configurations in r²SCAN, and then LDA, PBE0, ωB97M-V, Hartree–Fock, MP2 and CCSD(T) (2 atoms): 10,480 s on 32 vCPUs (Intel Xeon).", "a search of the pair's configurations, in all-electron Hartree–Fock in PySCF (2 atoms): 5,394 s on 32 vCPUs (AMD EPYC).", "all-electron runs of a free atom in PySCF, from each high-spin filling of its s and d orbitals: r²SCAN, LDA, PBE0, ωB97M-V, Hartree–Fock, MP2 and CCSD(T) (1 atoms): 150 s on 16 vCPUs (AMD EPYC).", "all-electron r²SCAN single points without spin in PySCF, of the pair and its atoms (2 atoms): 419 s on 16 vCPUs (Intel Xeon)."]}